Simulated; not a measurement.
{"formula": "MnCo2Zn", "space_group": "P4/mmm", "property": "relaxed structure and formation energy", "method": {"name": "r²SCAN", "program": "dft", "known_error": "On magnetic metals in our tests, it missed measured formation enthalpies by 0.08 eV per atom and volumes by 2% on average. Its competing phases and elements may have used any of our builds. Put on one zero, their energies agreed within 0.13 meV per atom in nine of ten, but about one magnetic run in fifty ended in another state."}, "notes": ["A learned potential took the relaxation's first steps, and DFT finished it. No distortion of lower symmetry was looked for, except any that an order of spins or orbitals brings, so the crystal may be unstable against one.", "The hull is built from a list of measured and predicted phases of these elements, in the same method. Most of those were relaxed by a learned potential and then loosely by DFT, which in a few left the potential's cell as it was.", "In our tests the cohesive energies of 22 transition metals missed by 0.4 eV per atom on average, and a compound carries its elements' errors in proportion.", "The states at the Fermi level are averaged over about 0.1 eV.", "The formation energy is relative to antiferromagnetic δ-Mn (lower in r²SCAN than its usual form), ferromagnetic fcc Co (lower in r²SCAN than its usual form) and hcp Zn.", "r²SCAN puts the magnetic metals Cr, Fe and Co too low in energy beside many of their compounds, so one that has been made can seem unstable, most of all where that element is among its competing phases. In our tests, the formation energies of CoSb, Co₂P, Zr₂Co, HfCo₂, FeGe, FeSi and Cr₃Si lay about 0.1 to 0.2 eV per atom above measured ones, but those of Pt's alloys with Cr or Fe (CrPt₃, FePt, FePt₃ and Fe₃Pt) lay about as far below.", "r²SCAN can give a metal moments that are too large, or that the real one lacks, and can choose the wrong order."], "caution": "Some of these results are doubtful; see the notes after them.", "values": {"formation_energy_eV_per_atom": 0.006, "energy_above_hull_meV_per_atom": 138, "cohesive_energy_eV_per_atom": 3.53, "band_gap_eV": 0.0, "states_at_fermi_level_per_eV_per_atom": 1.05, "unenhanced_sommerfeld_coefficient_mJ_per_K2_per_mol_of_atoms": 2.47, "density_g_per_cm3": 8.54, "volume_Å3_per_atom": 11.58, "magnetic_order": "antiferromagnetic", "kind_of_order_is_decided_in_this_method": true, "net_moment_μB_per_formula_unit": 0.0, "dimensions_of_bonding": 3, "is_polar": false, "nearest_neighbours_Å": {"Mn–Co": 2.45, "Co–Zn": 2.49}, "neighbours": {"Mn": "8 Co at 2.45 Å, 2 Zn at 2.81 Å and 4 Mn at 2.87 Å", "Co": "4 Mn at 2.45 Å, 4 Zn at 2.49 Å and 6 Co (1 at 2.74, 4 at 2.87 and 1 at 2.88 Å)", "Zn": "8 Co at 2.49 Å, 2 Mn at 2.81 Å and 4 Zn at 2.87 Å"}, "lowest_mixture_of_other_formulas": [{"formula": "MnCo2", "space_group": "Cmmm", "share_of_atoms": 0.536, "formation_energy_eV_per_atom": -0.151, "structure_is_from": "our own calculations"}, {"formula": "MnCoZn2", "space_group": "I4/mmm", "share_of_atoms": 0.286, "formation_energy_eV_per_atom": -0.135, "structure_is_from": "Alexandria"}, {"formula": "Co2Zn3", "space_group": "P4_132", "share_of_atoms": 0.179, "formation_energy_eV_per_atom": -0.069, "structure_is_from": "our own calculations"}], "energy_above_that_mixture_meV_per_atom": 138}, "structure": {"cell": {"a": 2.87, "c": 5.624}, "sites": [["Mn", "1a", 0, 0, 0], ["Co", "2h", 0.5, 0.5, 0.2436], ["Zn", "1b", 0, 0, 0.5]], "relaxed_in": "r²SCAN", "before_relaxation": {"source": "a calculated one from the Alexandria database", "space_group": "P4/mmm", "cell": {"a": 2.54, "c": 6.925}, "sites": [["Mn", "1a", 0, 0, 0], ["Co", "2h", 0.5, 0.5, 0.2319], ["Zn", "1b", 0, 0, 0.5]]}}, "notes_on_the_results": {"notes": ["The crystal's relaxation moved far from the starting structure.", "Another structure of this formula, one built by analogy with a form of MnNi₂Zn, in space group Fm-3m, lies 4 meV per atom above the crystal, which counts as a tie, and has nearly the same volume."]}, "run_times": {"relaxation_and_ground_state": ["The learned potential PET-OMat, first guess at the structure, which DFT may not use (4 atoms): 8 s on 4 vCPUs (AMD EPYC).", "r²SCAN single point, 29 runs (spin-polarised): from 6 s (4 atoms, 196 k-points) to 21 s (8 atoms, 512 k-points, light settings) on 4 vCPUs, summing to 5.5 min.", "r²SCAN single point, 6 runs (spin-polarised): from 8 s (8 atoms, 500 k-points, light settings) to 42 s (16 atoms, 1,152 k-points) on 16 vCPUs, summing to 96 s.", "r²SCAN relaxation, 2 runs (4 atoms, spin-polarised): 22 s (768 k-points, 7 steps) and 40 s (864 k-points, 13 steps) on 4 vCPUs (AMD EPYC).", "r²SCAN relaxation, 8 runs (spin-polarised): from 7 s (8 atoms, 392 k-points, 2 steps) to 24 s (8 atoms, 400 k-points, 13 steps) on 16 vCPUs (AMD EPYC), summing to 2.1 min.", "r²SCAN single point with band energies (8 atoms, 2,304 k-points, bands at 207 k-points, spin-polarised): 18 s on 16 vCPUs (AMD EPYC).", "Together these used 90 vCPU-minutes."]}}